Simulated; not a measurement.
{"formula": "Sc4Bi2AsSe", "space_group": "P2/m", "property": "relaxed structure and formation energy", "method": {"name": "r²SCAN", "program": "our DFT code", "known_error": "On compounds other than oxides and halides in our tests, it missed measured formation enthalpies by 0.06 eV per atom and volumes by 1.6% on average. Its competing phases and elements may have used any of our builds. Put on one zero, their energies agreed within 0.13 meV per atom in nine of ten, but about one magnetic run in fifty ended in another state."}, "notes": ["A learned potential took the relaxation's first steps, and DFT finished it. No distortion of lower symmetry was looked for, except any that an order of spins or orbitals brings, so the crystal may be unstable against one.", "The values with spin–orbit coupling rest on a further run, with no atom moved. All the others leave it out. In our tests on six compounds, our DFT code and VASP differed by 0.01 eV per atom on average in the coupling's effect on the formation energy.", "The hull is built from a list of measured and predicted phases of these elements, in the same method. Most of those were relaxed by a learned potential and then loosely by DFT, which in a few left the potential's cell as it was.", "In our tests the cohesive energies of 22 transition metals missed by 0.4 eV per atom on average, and a compound carries its elements' errors in proportion.", "Without spin–orbit coupling, which lowers free atoms of Tl, Pb, Bi and Po, the cohesive energy is too high.", "The states at the Fermi level are averaged over about 0.1 eV.", "A label such as Sc1 counts that element's sites, in the structure's order.", "Our list of phases has no other structure of this formula, so none was compared."], "values": {"formation_energy_eV_per_atom": -1.256, "energy_above_hull_meV_per_atom": 52, "cohesive_energy_eV_per_atom": 4.52, "band_gap_eV": 0.0, "states_at_fermi_level_per_eV_per_atom": 0.35, "unenhanced_sommerfeld_coefficient_mJ_per_K2_per_mol_of_atoms": 0.83, "density_g_per_cm3": 6.61, "volume_Å3_per_atom": 23.6, "magnetic_order": "none", "formation_energy_with_spin_orbit_eV_per_atom": -1.246, "band_gap_with_spin_orbit_eV": 0.0, "states_at_fermi_level_with_spin_orbit_per_eV_per_atom": 0.39, "dimensions_of_bonding": 3, "is_polar": false, "nearest_neighbours_Å": {"Sc–As": 2.75, "Sc–Se": 2.8, "Sc–Bi": 2.94}, "neighbours": {"Sc1": "2 As at 2.76 Å, 1 Se at 2.80 Å and 3 Bi (1 at 2.94 and 2 at 2.99 Å)", "Sc2": "1 As at 2.75 Å, 2 Se at 2.80 Å and 3 Bi (2 at 2.94 and 1 at 2.99 Å)", "Bi1": "6 Sc at 2.94 Å [octahedron, angles 85 to 95°]", "Bi2": "6 Sc at 2.99 Å [octahedron, angles 85 to 95°]", "As": "6 Sc (2 at 2.75 and 4 at 2.76 Å) [AsSc₆ octahedron, angles 86 to 94°]", "Se": "6 Sc at 2.80 Å [SeSc₆ octahedron, angles 86 to 94°]"}, "shortest_distances_of_other_pairs_Å": {"Sc–Sc": 3.76}, "lowest_mixture_of_other_formulas": [{"formula": "ScBi", "space_group": "P6_3/mmc", "share_of_atoms": 0.5, "formation_energy_eV_per_atom": -0.85, "structure_is_from": "our own calculations"}, {"formula": "Sc2AsSe", "space_group": "P6_3/mmc", "share_of_atoms": 0.5, "formation_energy_eV_per_atom": -1.767, "structure_is_from": "Alexandria"}], "energy_above_that_mixture_meV_per_atom": 52}, "structure": {"cell": {"a": 6.978, "b": 4.032, "c": 7.099, "beta": 109.06}, "sites": [["Sc", "2m", 0.2361, 0, 0.7242], ["Sc", "2n", 0.2515, 0.5, 0.2724], ["Bi", "1a", 0, 0, 0], ["Bi", "1e", 0.5, 0.5, 0], ["As", "1f", 0, 0.5, 0.5], ["Se", "1g", 0.5, 0, 0.5]], "relaxed_in": "r²SCAN", "before_relaxation": {"source": "a calculated one from the Alexandria database", "space_group": "P2/m", "cell": {"a": 6.986, "b": 4.035, "c": 7.142, "beta": 108.96}, "sites": [["Sc", "2m", 0.2358, 0, 0.7218], ["Sc", "2n", 0.2531, 0.5, 0.2751], ["Bi", "1a", 0, 0, 0], ["Bi", "1e", 0.5, 0.5, 0], ["As", "1f", 0, 0.5, 0.5], ["Se", "1g", 0.5, 0, 0.5]]}}, "notes_on_the_results": {"notes": ["Through its 2 As and 1 Se, Sc1 shares edges with 3 Sc, and corners with 9 Sc (Sc–As/Se–Sc 92 to 180°). Through its 1 As and 2 Se, Sc2 shares edges with 3 Sc, and corners with 9 Sc (Sc–As/Se–Sc 92 to 180°). That count leaves out Bi.", "The formation energy is relative to hcp Sc (ferromagnetic in r²SCAN, unlike the real metal; the moments lower that metal by about 40 meV per Sc atom), rhombohedral Bi, black As (not its usual form) and trigonal Se.", "No lower state came from starting with parallel spins."]}, "run_times": {"relaxation_and_ground_state": ["The learned potential PET-MAD, first guess at the structure, which DFT may not use (8 atoms): 12 s on 4 vCPUs (AMD EPYC).", "Our DFT code, r²SCAN single point, 4 runs (8 atoms): from 12 s (168 k-points, light settings) to 22 s (168 k-points, spin-polarised, light settings) on 4 vCPUs (AMD EPYC), summing to 68 s.", "Our DFT code, r²SCAN single point (8 atoms, 432 k-points): 14 s on 16 vCPUs (AMD EPYC).", "Our DFT code, r²SCAN relaxation (8 atoms, 224 k-points, 4 steps): 10 s on 16 vCPUs (AMD EPYC).", "Our DFT code, r²SCAN single point with band energies (8 atoms, 240 k-points, bands at 298 k-points): 15 s on 16 vCPUs (AMD EPYC).", "Our DFT code, r²SCAN single point with density of states (8 atoms, 96 k-points, 768-point k-mesh for the density of states): 9 s on 16 vCPUs (AMD EPYC).", "Our DFT code, r²SCAN+SOC single point with density of states (8 atoms, 96 k-points, 768-point k-mesh for the density of states): 30 s on 16 vCPUs (AMD EPYC).", "Together these used 26 vCPU-minutes."]}}